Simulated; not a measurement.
{"formula": "K3Ta2AsS11", "space_group": "Cc", "property": "the paramagnet's gap, local moments and mass enhancement, from its d electrons' repulsion", "method": {"name": "DFT+DMFT, starting from the crystal as relaxed in r²SCAN", "program": "w2dynamics 1.1.5; Quantum ESPRESSO 7.5; TRIQS 4.0.2", "settings": {"double_counting": "fixed", "kelvin": 600, "anion_u": true}, "run_in": "r²SCAN+DMFT at 600 K with a fixed double counting", "by_quantity": ["band gap: r²SCAN+DMFT at 600 K with a fixed double counting, paramagnetic"], "in_general": "Dynamical mean-field theory solves open d shells' density–density repulsion by quantum Monte Carlo, without magnetic order, spin–orbit coupling or correlations between atoms. It starts from DFT, with a fixed U lowering anions' p levels. U is from linear response (±0.5 eV), and J 70% of the atom's. Gaps are mostly within 1 eV of measurement (Fe₂O₃'s is nearly doubled), γ within about threefold. Some Mott insulators stay metallic. Its bands are r²SCAN's, or PBEsol's if that loop fails, lets a d count run away or loses a high spin. In our tests its gaps on r²SCAN's and PBEsol's bands differed by up to about 0.8 eV, either way. On r²SCAN's its γ was lower in 9 of 10 metals, typically by 15%, and so further below measurement in 8. On r²SCAN's bands over a third of the high-spin oxides of Mn, Fe and Co didn't settle, and so got no values. On PBEsol's, the fluoride MnF₂'s gap is 2 to 4 eV too narrow. Quantum ESPRESSO gives the bands and U. TRIQS gives the orbitals and lattice sums, and w2dynamics the Monte Carlo, which TRIQS repeats. Our own scripts run the loop, fit the self-energy, and derive gaps, masses and γ.", "caveats": ["A broad band may give none, though it holds many states. The gap is found from a self-energy that is continued from imaginary frequencies, so gaps that differ by under about 0.4 eV may differ only by noise.", "Hund's coupling, the double counting and the use of a U on anions were chosen here to suit measured gaps, masses and heat capacities, perhaps including this crystal's."]}, "structure": {"cell": {"a": 14.444, "b": 12.679, "c": 9.607, "beta": 99.81}, "sites": [["K", "4a", 0, 0.0661, 0], ["K", "4a", 0.1236, 0.413, 0.7592], ["K", "4a", 0.2455, 0.0709, 0.6598], ["Ta", "4a", 0.1998, 0.23, 0.2801], ["Ta", "4a", 0.3892, 0.2914, 0.098], ["As", "4a", 0.4626, 0.1496, 0.8344], ["S", "4a", 0.0368, 0.1667, 0.6865], ["S", "4a", 0.0974, 0.3024, 0.0721], ["S", "4a", 0.1176, 0.3488, 0.4263], ["S", "4a", 0.1327, 0.0803, 0.3324], ["S", "4a", 0.2048, 0.2047, 0.0263], ["S", "4a", 0.3028, 0.4562, 0.0386], ["S", "4a", 0.3077, 0.4066, 0.2444], ["S", "4a", 0.3315, 0.2506, 0.4795], ["S", "4a", 0.3668, 0.1666, 0.3103], ["S", "4a", 0.4001, 0.3104, 0.844], ["S", "4a", 0.4066, 0.0993, 0.0324]], "relaxed_in": "r²SCAN", "starting_structure": "a measured one from the Crystallography Open Database"}, "values": {"paramagnet's_state_by_DMFT_(insulator_semimetal_bad_metal_damped_metal_or_Fermi_liquid)": "insulator", "paramagnet's_gap_by_DMFT_in_eV": 2.6, "magnetic_ions'_share_of_the_states_at_the_poorer_edge_of_the_gap_by_DMFT_taken_as_0_if_there_is_no_gap_or_a_wide_band_sets_it_in_%": 0, "mass_enhancement_by_DMFT": null, "electronic_heat_capacity_coefficient_γ_by_DMFT_per_formula_unit_in_mJ/(mol_K²)": null, "paramagnet's_largest_lasting_local_moment_along_one_axis_by_DMFT_in_μB": 0.1, "largest_instantaneous_local_moment_along_one_axis_by_DMFT_in_μB": 1.59}, "notes_on_the_results": {"notes": ["DFT+DMFT of the paramagnet at 600 K, by w2dynamics and TRIQS on Quantum ESPRESSO's r²SCAN bands without spin (with a GGA's pseudopotentials). A fixed U, from linear response in other compounds, acts on the p shells: 2 eV on As and 3 eV on S. The d shells have U from linear response in PBEsol and J at 70% of the free atom's: 2.6 and 0.45 eV for Ta1; 2.6 and 0.45 eV for Ta2. Spin–orbit coupling is left out, though in Ta it can decide the state. The double counting is fixed at the bands' own d counts, which holds the shells near those, in place of the density's feedback.", "The paramagnet is an insulator, with a gap of 2.6 eV, where the bands have a gap of 2.6 eV. In their nearest 0.5 eV, the main bodies of states are 1% Ta1 d and 2% Ta2 d on the filled side and 30% Ta1 d and 23% Ta2 d on the empty one.", "Ta1's d shell holds 3.55 electrons with its share of the bonds (3.59 in the bands), and that number fluctuates by ±1.21. Electrons in each orbital: 0.60; 0.60; 0.75; 0.77; 0.83.", "Ta1's moment is 1.59 μB at any instant, as a root mean square along one axis, and 0.00 μB of that lasts rather than being screened. Its d states peak at about −6.1, −3.0 and +1.7 eV from the middle of the gap.", "Ta2's d shell holds 3.49 electrons with its share of the bonds (3.53 in the bands), and that number fluctuates by ±1.21. Electrons in each orbital, lowest level first: 0.59; 0.62; 0.67; 0.77; 0.83.", "Ta2's moment is 1.58 μB at any instant, as a root mean square along one axis, and 0.06 μB of that lasts rather than being screened. Its d states peak at about −3.2, +1.9 and +3.8 eV from the middle of the gap. Peaks that lie over 1 eV away are rough, and may merge. A broad band may give none, though it holds many states. The gap is found from a self-energy that is continued from imaginary frequencies, so gaps that differ by under about 0.4 eV may differ only by noise."]}, "run_times": {"this_calculation": ["Quantum ESPRESSO, DFPT@PBEsol linear-response Hubbard U with its ground state (34 atoms, 2 perturbed atoms, coarse k- and q-meshes): 25 min on 16 vCPUs (Intel Xeon)."]}}